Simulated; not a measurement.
{"material": "amorphous Si₇₁P₁₅Mg₁₄ oxide", "nominal_atomic_percent": {"Mg": 4.77, "O": 65.93, "P": 5.11, "Si": 24.19}, "how_its_cells_were_made": "The learned potential PET-MAD-S 1.6 cooled 6 melts of about 100 atoms (starting temperature 4200 to 4300 K) at 92 to 95 K/ps, with its pressure corrected to DFT's, to 45% of their starting temperature, and then to 300 K in a few ps. VASP, in r²SCAN+rVV10 without spin, then relaxed each glass's atoms and volume at 0 K. Springs kept the hot anions from pairing. So fast a quench leaves more disorder than a real glass has, and the composition may really crystallise or unmix.", "cell": "Number 4 of 6. One cell's values scatter about the glass's.", "atoms_in_the_cell": {"Mg": 5, "O": 63, "P": 4, "Si": 24}, "structure": {"method": "A learned potential's quench, last relaxed in r²SCAN+rVV10 by our DFT code.", "cubic_cell_side_angstrom": 10.886, "positions_angstrom": {"Mg": [[5.01, 3.01, 5.85], [10.12, 6.58, 2.2], [4.76, 8.2, 4.46], [3.58, 5.53, 6.57], [9.14, 7.18, 5.63]], "O": [[7.7, 2.12, 3.97], [1.97, 9.93, 1.88], [9.94, 8.85, 5.32], [5.09, 6.52, 5.61], [0.81, 4.09, 4.84], [4.29, 5.2, 1.35], [1.1, 10.29, 4.33], [8.86, 6.59, 9.64], [6.82, 9.02, 0.57], [8.64, 8.53, 7.88], [0.14, 0.05, 6.65], [10.51, 0.9, 0.23], [1.46, 8.8, 6.49], [4.47, 3.93, 7.52], [2.85, 7.6, 8.3], [6.57, 6.52, 1.21], [6.81, 9.74, 6.51], [0.99, 2.84, 10.52], [6.8, 10.02, 9.11], [1.47, 0.51, 9.37], [3.02, 8.5, 3.81], [2.68, 1.86, 7.38], [6.3, 2.21, 10.63], [1.74, 6.14, 6.56], [6.67, 3.98, 1.55], [10.72, 4.87, 9.45], [5.72, 5.45, 3.49], [4.53, 9.74, 5.7], [3.46, 4.19, 5.11], [6.35, 0.88, 1.97], [2.65, 7.33, 1.39], [10.37, 6.12, 4.02], [3.44, 0.29, 3.48], [7.51, 6.51, 4.92], [9.53, 1.91, 5.69], [5.05, 2.22, 3.82], [2.33, 4.22, 8.8], [2.1, 8.95, 10.36], [2.17, 5.3, 2.95], [0.15, 8.23, 1.3], [2.4, 2.72, 3.26], [1.85, 5.18, 0.32], [10.38, 1.9, 8.46], [8.56, 0.35, 7.63], [4.98, 10.8, 10.85], [3.76, 1.95, 9.45], [8.19, 4.06, 10.14], [4.06, 1.93, 1.4], [9.57, 9.01, 10.27], [3.51, 10.22, 8.46], [6.43, 4.32, 5.57], [9.22, 10.4, 1.74], [8.65, 7.93, 1.85], [4.74, 8.44, 9.88], [0.15, 7.58, 8.39], [8.52, 2.21, 1.15], [9.83, 5.25, 6.23], [5.54, 1.12, 6.45], [6.4, 10.85, 4.42], [9.98, 1.56, 3.14], [9.73, 5.27, 0.97], [9.4, 3.83, 4.12], [6.16, 8.35, 3.11]], "P": [[9.19, 2.31, 4.25], [10.39, 4.9, 4.91], [6.25, 5.68, 4.98], [5.7, 10.64, 5.84]], "Si": [[1.48, 7.46, 7.38], [6.94, 7.99, 1.82], [9.37, 5.19, 10.32], [0.38, 9.65, 5.64], [9.6, 7.89, 9.05], [2.78, 5.73, 1.51], [3.39, 3.1, 8.3], [5.37, 1.28, 0.69], [0.34, 1.55, 9.83], [7.73, 9.88, 7.82], [5.81, 5.29, 1.9], [6.36, 1.27, 3.51], [7.45, 3.17, 0.38], [2.29, 4.13, 4.07], [9.58, 9.0, 1.0], [9.91, 1.06, 7.14], [3.29, 8.81, 9.25], [5.84, 9.54, 10.31], [2.87, 0.8, 8.63], [1.77, 8.61, 1.0], [1.25, 4.33, 9.99], [2.41, 9.89, 3.47], [3.66, 1.77, 2.96], [9.57, 1.08, 1.52]]}}, "density": {"method": "The volume that VASP's r²SCAN+rVV10 gave after the learned potential's quench.", "known_error": "It was 4% from the measured density (root mean square) in 45 oxide glasses and dense films.", "g_per_cm3": 2.48}, "thermal_conductivity": {"method": "Calculated by the harmonic theory of Allen and Feldman, in r²SCAN+rVV10 without spin, by our plane-wave PAW DFT code. That relaxed the cell's atoms again at its volume, to 0.003 eV/Å, and found its force constants by perturbation theory, at 500 eV and Γ. They were interpolated to 4×4×4 wavevectors, with the long-ranged forces of the Born charges. A mode's diffusivity sums its couplings to the others by the heat flux, and we gave that sum's delta function a Gaussian's standard deviation of 1.6 meV, which is four spacings of the lower half of the modes. The modes have Bose–Einstein statistics, and the structure is frozen at every temperature. Anharmonicity, the long free paths of sound waves, any electrons' heat and a film's interfaces are left out.", "known_error": "It usually reads low, and it failed its check on films. For about 55 bulk oxide glasses at room temperature, it gave a median 0.8 of the measured value, and 0.65 to 1.1 for eight in ten. About a quarter of those were measured as diffusivities, which we multiplied by our own heat capacities. For 19 oxide and nitride films the median was 0.8 too, but that range was 0.5 to 1.6, and it predicted the changes between one laboratory's films no better than assuming none. In–Zn and In–Ga–Zn oxides read 0.45 to 0.75, and no oxide of Hf or Zr could be checked. Other temperatures are nearly unchecked, and the cold values can be much lower still, as Si₃N₄'s was at 100 K.", "at_300_k_w_per_m_k": 0.941, "along_x_y_and_z_at_300_k_w_per_m_k": [1.0, 0.932, 0.886], "by_temperature_w_per_m_k": {"100 K": 0.467, "150 K": 0.651, "200 K": 0.779, "250 K": 0.872, "300 K": 0.941, "400 K": 1.04, "500 K": 1.1, "600 K": 1.14}}, "dielectric_response": {"method": "Perturbation theory in r²SCAN+rVV10 by our DFT code, on a shifted 2×2×2 mesh, with the ions' part from the harmonic modes at Γ. One soft mode can dominate that part in a cell.", "known_error": "These weren't themselves checked against measurements. In 356 oxide cells both constants were a median 2% above those of a method in VASP, whose static constant erred by about 25% against measured oxides. That one was 1.6 to 1.8 times too high for five of nine films with much La or Zr, and only 0.4 to 0.6 of the four highest measured constants, those of Nb₂O₅, SrTa₂O₆, LaLuO₃ and a bismuth borate.", "electronic_dielectric_constant": 2.32, "static_dielectric_constant": 4.85, "mean_born_charges_e": {"Mg": 2.04, "O": -1.61, "P": 3.5, "Si": 3.22}}, "run_times": ["r²SCAN+rVV10 relaxation, perturbation theory with a field and Allen–Feldman sums in our DFT code (96 atoms): 424 s on 16 vCPUs (AMD EPYC)."]}